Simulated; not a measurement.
{"formula": "CsKTlSb", "space_group": "Amm2", "property": "band gap", "method": {"name": "HSE06, without phonons or spin–orbit coupling, but for the values that name the coupling", "program": "dft", "known_error": "In our tests on 56 compounds of Tl, Pb or Bi, HSE06 without spin–orbit coupling missed the measured gap by 0.5 eV on average, and was usually too wide."}, "notes": ["HSE06's band edges were sought on its k-mesh, at points where the ground state's bands lie at or near their edges, and where its own levels pointed to a narrower gap. So a place that symmetry doesn't fix is usually taken from those bands, and is only rough.", "The change that spin–orbit coupling makes to the gap is from HSE06 made self-consistent with it.", "In our tests on 16 gaps under 4 eV, HSE06 with the coupling was 0.2 eV narrower than measured on average, and it can be 1 eV narrower in an ionic crystal.", "Coordinates of k are in the reciprocal axes of the conventional cell."], "structure": {"cell": {"a": 4.621, "b": 5.501, "c": 13.815}, "sites": [["Cs", "2a", 0, 0, 0], ["K", "2b", 0.5, 0, 0.2903], ["Tl", "2b", 0.5, 0, 0.5866], ["Sb", "2a", 0, 0, 0.7215]], "relaxed_in": "r²SCAN+rVV10", "starting_structure": "a calculated one from the Alexandria database"}, "values": {"band_gap_eV": 0.65, "gap_type": "indirect", "valence_top_at": "near k = (0.07, 0.54, 0)", "conduction_bottom_at": "near k = (0, 0.53, 0)", "least_direct_gap_eV": 0.69, "least_direct_gap_at": "near k = (0, 0.53, 0)", "band_gap_with_spin_orbit_eV": 0.5, "least_direct_gap_with_spin_orbit_eV": 0.54}, "ground_state": {"method": "r²SCAN+rVV10", "program": "dft", "energy_above_hull_meV_per_atom": 53, "band_gap_eV": 0.42, "band_gap_with_spin_orbit_eV": 0.3, "magnetic_order": "none"}, "notes_on_the_results": {"notes": ["At their nearest, the two edges' k-points lie 0.10 Å⁻¹ apart.", "The coupling changes the ground state's gap by at most a third, and on average narrows its direct gaps by under a third of the least one, so the bands are taken not to be inverted by it."]}, "run_times": {"this_property": ["HSE06 single point with band energies (4 atoms, 90 k-points, bands at 6 k-points): 8 s on 16 vCPUs (AMD EPYC).", "HSE06+SOC single point with band energies (4 atoms, 90 k-points, bands at 4 k-points): 51 s on 16 vCPUs (AMD EPYC).", "Together these used 16 vCPU-minutes."]}}